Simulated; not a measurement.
{"formula": "Cs3Cd2MnF9", "space_group": "P-3m1", "property": "magnetic ground state among collinear orders", "method": {"name": "r²SCAN+U (U = 1.7 eV on Mn)", "program": "dft", "known_error": "On oxides and halides with a U in our tests, it told rightly whether a magnet has a net moment or is an antiferromagnet in 158 of 184, missed measured ordered moments by 0.3 μB on average, and gave an order to 10 of 11 that really have none. Its competing phases and elements may have used any of our builds. Put on one zero, their energies agreed within 0.13 meV per atom in nine of ten, but about one magnetic run in fifty ended in another state."}, "notes": ["The moments are spins alone, and a site's is that within a sphere whose radius is about 0.4 of its atom's shortest bond.", "In our tests on five chlorides and bromides, the gap in r²SCAN with a U was up to 1.5 eV too narrow. We have tested no fluoride, whose gap may be several eV too narrow.", "The nearest spins form triangles, whose three spins can't all be opposed. So a non-collinear order, which this search leaves out, may be lower."], "caution": "Some of these results are doubtful; see the notes after them.", "values": {"magnetic_order": "antiferromagnetic", "kind_of_order_is_decided_in_this_method": true, "net_moment_μB_per_formula_unit": 0.0, "site_moments_μB": {"Mn": [4.28, -4.28]}, "list_of_orders": [{"order": "the ground state's order (spins opposed in 2/3 of the Mn–Mn pairs at 6.26 Å and all at 7.67 Å)", "energy_meV_per_magnetic_atom": -1.4}, {"order": "spins opposed in 2/3 of the Mn–Mn pairs at 6.26 Å and none at 7.67 Å", "energy_meV_per_magnetic_atom": -1.4}, {"order": "spins opposed in none of the Mn–Mn pairs at 6.26 Å and all at 7.67 Å", "energy_meV_per_magnetic_atom": 0.0}, {"order": "parallel spins", "energy_meV_per_magnetic_atom": 0}]}, "structure": {"cell": {"a": 6.256, "c": 7.666}, "sites": [["Cs", "1a", 0, 0, 0], ["Cs", "2d", "1/3", "2/3", 0.3322], ["Cd", "2d", "1/3", "2/3", 0.8266], ["Mn", "1b", 0, 0, 0.5], ["F", "3e", 0.5, 0, 0], ["F", "6i", 0.1619, 0.8381, 0.6604]], "relaxed_in": "r²SCAN+U (U = 1.7 eV on Mn)", "starting_structure": "a calculated one from the Alexandria database"}, "ground_state": {"method": "r²SCAN+U", "program": "dft", "energy_above_hull_meV_per_atom": 0}, "notes_on_the_results": {"notes": ["By their coarse meshes of k-points, the list's energies can be several meV off.", "Spins are opposed in 2/3 of the Mn–Mn pairs at 6.26 Å and in all at 7.67 Å. The spins form alternating (011) layers, 4.4 Å apart. With its spins parallel, the net moment is 5.00 μB per formula unit, which counts the spin outside the spheres too.", "This is the lowest state found from four collinear starts. The list's distances and energies, per Mn, are from rougher runs with fewer k-points, on the structure relaxed from parallel spins. With the full k-points, and relaxed only where that promised a gain, this state lies 1.4 meV per Mn below parallel spins. Relaxing this order promised next to no gain, so its structure is the one to which the parallel start relaxed."]}}